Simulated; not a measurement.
{"formula": "Cu3Sn3S8", "space_group": "R-3m", "property": "Mössbauer parameters", "of": {"nucleus": "119Sn"}, "method": {"name": "r²SCAN", "program": "dft", "known_error": "In our tests its isomer shifts missed 27 measured ones by 0.12 mm/s on average, and its splittings were typically a quarter off, and too large for tin(II)."}, "notes": ["The parameters are for atoms at rest. Velocities are for the γ ray of 23.87 keV. The splitting has the sign of eQVzz, for the excited level's tabulated quadrupole moment Q of −132 mb (Stone, IAEA, INDC(NDS)-0833, 2021).", "The hyperfine field rests on the calculated magnetic order, leaves out its orbital and dipolar parts, and isn't given as a value. At Sb in Pd₂MnSb it was 15% too large (Phys. Rev. C 13, OSTI 7362589).", "The isomer shift is against CaSnO₃ or SnO₂, from the density at the nucleus by a straight line that is fitted to the measured shifts of 27 sites. How well it ranks similar crystals hasn't been tested.", "Spin–orbit coupling is left out, which can move the gradients at and beside Sn. In our tests it moved some heavy elements' by next to nothing, and Bi's in Bi₂Se₃ by over half.", "The gradients are those of the magnetic state, whose order, uneven filling of the orbitals or slight distortion can give a site a gradient or an asymmetry that the structure's symmetry forbids.", "The remaining notes are on the crystal's structure and ground state.", "r²SCAN can give a metal moments that are too large, or that the real one lacks, and can choose the wrong order."], "caution": "The crystal's structure or ground state is in some doubt; see the notes after the results.", "values": {"sites": {"Sn": {"isomer_shift_mm_per_s": 1.29, "quadrupole_splitting_mm_per_s": -0.41, "Vzz_1e21_V_per_m2": 4.85, "asymmetry": 0.25, "Vzz_axis": "towards a neighbouring S", "contact_hyperfine_field_T": null}}}, "structure": {"cell": {"a": 7.354, "c": 17.724}, "sites": [["Cu", "3a", 0, 0, 0], ["Cu", "6c", 0, 0, 0.3881], ["Sn", "9d", 0.5, 0, 0.5], ["S", "6c", 0, 0, 0.2516], ["S", "18h", 0.1583, 0.8417, 0.0821]], "relaxed_in": "r²SCAN", "starting_structure": "a calculated one from the Alexandria database"}, "ground_state": {"method": "r²SCAN", "program": "dft", "energy_above_hull_meV_per_atom": 28, "magnetic_order": "ferromagnetic"}, "notes_on_the_results": {"notes": ["At Sn the calculation gives a contact hyperfine field of −2.8 T, counted as positive along the crystal's net spin moment.", "By Löwdin's projections, Sn's valence shell holds 1.21 s and 1.97 p electrons, of which the p orbital along the axis of Vzz holds 0.64 electrons, and the two across it 0.66 each on average. These counts move charge from anions to cations, so they compare only between sites with like neighbours, and to about 0.03 electron. In our tests an imbalance of under 0.2 electron followed the gradient poorly. In a few test crystals an s electron was worth about +3.6 mm/s of shift, and a p electron −0.4.", "The remaining notes are on the crystal's structure and ground state.", "The Cu ions lie on a symmetry axis and, by a rough count from the net moment, may have their d level partly filled. Uniform strains that split it led to no clearly lower state, but no run started from a Jahn–Teller distortion that alternates from ion to ion. So r²SCAN could have missed a gap that needs such a distortion, or an order of the orbitals or charges."]}, "run_times": {"this_property": ["r²SCAN single point with electric field gradients, 2 runs (14 atoms, spin-polarised): 23 s (7×7×7 k-mesh) and 38 s (9×9×9 k-mesh) on 16 vCPUs (AMD EPYC).", "r²SCAN single point (14 atoms, 400 k-points, spin-polarised): 32 s on 16 vCPUs (AMD EPYC).", "Together these used 25 vCPU-minutes."]}}